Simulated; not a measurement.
{"formula": "Li2ZnSn", "space_group": "Fm-3m", "property": "Seebeck coefficient against doping and temperature", "of": {"carriers": "electrons"}, "method": {"name": "Boltzmann equation at a constant relaxation time, on HSE06's bands with spin–orbit coupling, as our own script fitted them to its levels and r²SCAN's", "program": "The DFT code and BoltzTraP2 26.3.1", "known_error": "In our tests on five undoped semimetals at 300 K, it had the wrong sign in two, and missed the measured coefficients by 8 to 79 μV/K, while it gave another, Fe₂VAl, a false gap of about 1 eV. In later tests with the DFT code on ScAs and WSi₂, whose bands overlap by over 1 eV, it had the right signs, and missed their small coefficients by up to 7 μV/K. Our only test on a doped crystal whose bands overlap by over 0.1 eV in r²SCAN was Cu₃SbSe₄, which is really a semiconductor, and there it missed measured coefficients by up to 370 μV/K."}, "notes": ["Each mass is that of one parabolic band with as many electrons and the same conductivity or Seebeck coefficient. Those are of the electrons alone, and count the undoped crystal's own among them.", "While one sign of carrier conducts, the coefficient depends on how the relaxation time changes with energy, and not on its length. The second set of values has scattering in proportion to the density of states, which in doped crystals missed measurements by more, nearly always falling short, and sometimes had the wrong sign. Among undoped semimetals it had the measured sign in CoSi, NbP, NbAs, TaAs and ScAs, but on r²SCAN's bands not in Fe₂VAl.", "Doping only moves the Fermi level in the static crystal's bands, which is crude at 10²¹ per cm³. Phonon drag and polarons are left out, and whether the crystal can be so doped or so heated isn't calculated.", "The remaining notes are on the crystal's structure and ground state.", "A real form can lie above another if it is made at high pressure or temperature. DFT can also misrank two forms, as r²SCAN puts rutile above anatase, and hcp Co above bcc."], "caution": "Some of these results are doubtful; see the notes after them.", "values": {"net_doping_per_cm3": [1e+18, 1e+19, 1e+20, 1e+21], "seebeck_coefficient_microvolt_per_K": {"300 K": [1, 1, 1, 2], "600 K": [3, 3, 3, 3], "900 K": [5, 5, 5, 5]}, "seebeck_coefficient_with_scattering_by_density_of_states_microvolt_per_K": {"300 K": [1, 1, 1, 3], "600 K": [2, 2, 2, 5], "900 K": [2, 2, 2, 6]}, "conductivity_over_relaxation_time_1e18_per_ohm_m_s": {"300 K": [990, 990, 990, 980], "600 K": [990, 990, 990, 980], "900 K": [990, 990, 990, 980]}, "undoped_seebeck_coefficient_microvolt_per_K": {"300 K": 1, "600 K": 3, "900 K": 5}, "undoped_seebeck_coefficient_with_scattering_by_density_of_states_microvolt_per_K": {"300 K": 1, "600 K": 2, "900 K": 2}, "undoped_conductivity_over_relaxation_time_1e18_per_ohm_m_s": {"300 K": 990, "600 K": 990, "900 K": 990}, "undoped_carriers_of_each_sign_per_cm3": {"300 K": 5.3e+21, "600 K": 5.3e+21, "900 K": 5.4e+21}, "fermi_level_above_the_conduction_band_bottom_eV": {"300 K": [2.52, 2.53, 2.53, 2.6], "600 K": [2.52, 2.53, 2.53, 2.6], "900 K": [2.53, 2.53, 2.53, 2.6]}, "conductivity_mass_in_electron_masses": {"300 K": [0.28, 0.28, 0.28, 0.29], "600 K": [0.28, 0.28, 0.28, 0.29], "900 K": [0.28, 0.28, 0.28, 0.29]}, "seebeck_mass_in_electron_masses": {"300 K": [0.48, 0.48, 0.49, 0.47], "600 K": [0.46, 0.47, 0.47, 0.48], "900 K": [0.47, 0.47, 0.47, 0.48]}, "overlap_of_these_bands_eV": 3.38}, "structure": {"cell": {"a": 6.444}, "sites": [["Li", "8c", 0.25, 0.25, 0.25], ["Zn", "4a", 0, 0, 0], ["Sn", "4b", 0.5, 0.5, 0.5]], "relaxed_in": "r²SCAN", "starting_structure": "a calculated one from the Materials Project"}, "ground_state": {"method": "r²SCAN", "program": "dft", "energy_above_hull_meV_per_atom": 112, "magnetic_order": "none"}, "notes_on_the_results": {"notes": ["The bands are r²SCAN's, corrected by a fit to HSE06's own levels at 78 k-points. Near the edges the fit misses a point that is left out of it by about 13 meV, on average.", "The bands have an overlap of 3.38 eV, against an overlap of 3.14 eV in r²SCAN with spin–orbit coupling. A narrow gap or an overlap can change much with the method, and these results with it.", "Within 0.3 eV of their bottom, the conduction bands have minima at X (3 valleys). Valleys with a barrier of under 15 meV between them count as one.", "BoltzTraP2 interpolated the bands from 638 k-points that symmetry leaves distinct, and misses further points in and around the overlap by about 4 meV.", "If the real crystal has a gap, even HSE06 may leave it too narrow or closed, since the structure was relaxed without one, which can move the bonds that set it.", "The undoped crystal's own electrons and holes change the coefficient by 10 μV/K or more up to 10²¹ per cm³ at 300 K, up to 10²¹ at 600 K and up to 10²¹ at 900 K, and the second set's often at heavier doping and lower temperature too. Those values, of which some even have their sign reversed, hang on the overlap, and on giving electrons and holes the same relaxation time.", "The undoped values hang on the overlap, and the coefficient above all on the assumption that electrons and holes have the same relaxation time.", "No doping that was calculated gives the coefficient the carriers' own sign, so they have no power factor.", "The remaining notes are on the crystal's structure and ground state.", "Another structure of this formula, one from the Materials Project in space group F-43m, lies 101 meV per atom below the crystal."]}, "run_times": {"this_property": ["r²SCAN+SOC single point with band energies, 4 runs (4 atoms, 9×9×9 k-mesh): from 9 s (bands at 29 k-points) to 12 s (bands at 33 k-points) on 4 vCPUs (Intel Xeon), summing to 44 s.", "r²SCAN+SOC single point with band energies, 3 runs (4 atoms, 9×9×9 k-mesh): from 11 s (bands at 152 k-points) to 15 s (bands at 250 k-points) on 16 vCPUs (Intel Xeon), summing to 40 s.", "Gaussian-process model of a hybrid's correction to the bands, 4 runs: 2 s each on 4 vCPUs (AMD EPYC), summing to 8 s.", "HSE06+SOC single point with band energies, 3 runs (4 atoms, 5×5×5 k-mesh, light settings): from 20 s (bands at 20 k-points) to 34 s (bands at 28 k-points) on 16 vCPUs (Intel Xeon), summing to 81 s.", "BoltzTraP2, band interpolation and Boltzmann transport (4 atoms, 5 bands, 638 irreducible k-points): 33 s on 4 vCPUs (AMD EPYC).", "BoltzTraP2, band interpolation and search for valleys (4 atoms, 5 bands, 638 irreducible k-points): 27 s on 4 vCPUs (AMD EPYC).", "Together these used 40 vCPU-minutes."]}}